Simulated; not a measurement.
{"formula": "Mn3S4", "space_group": "P-1", "property": "refractive index and optical absorption", "method": {"name": "r²SCAN by independent particles, moved to HSE06's gap, without excitons, local fields, phonons or spin–orbit coupling", "program": "dft", "known_error": "We have no test on magnets, and in our tests on 54 other crystals with direct gaps over 1.2 eV, it missed the refractive index measured below the gap by 3% on average."}, "notes": ["HSE06 can hold up moments and open a false gap in a compound that is really a metal, as many with one d electron or a mixed valence are.", "The onsets share the error of HSE06's gap. In our tests on 44 magnetic insulators of 3d metals, HSE06 missed the measured gap, mostly an edge of absorption, by 0.7 eV on average, and was usually too wide.", "The remaining notes are on the crystal's structure and ground state.", "r²SCAN can choose the wrong magnetic order, or give one to a crystal that really has none."], "caution": "Some of these results are doubtful; see the notes after them.", "values": {"refractive_index_at_long_wavelengths": 3.44, "electronic_permittivity": 11.9, "refractive_index_at_589_nm": 2.85, "refractive_index_at_589_nm_by_polarisation": {"at 51° from c": 2.61, "at 18° from b": 3.07, "at 39° from a": 3.04}, "birefringence_at_long_wavelengths": 0.919, "birefringence_at_589_nm": 0.462, "abbe_number": null, "onset_of_direct_absorption_at_1_per_μm_eV": 1.21, "onset_above_band_gap_eV": 0.44, "onset_of_direct_absorption_at_10_per_μm_eV": 1.34, "direct_absorption_at_589_nm_per_μm": 24, "efficiency_of_an_ideal_solar_cell_0.5_μm_thick_by_direct_absorption_percent": 17.4}, "structure": {"cell": {"a": 3.691, "b": 6.065, "c": 6.495, "alpha": 64.99, "beta": 76.34, "gamma": 83.9}, "sites": [["Mn", "1a", 0, 0, 0], ["Mn", "2i", 0.3117, 0.2893, 0.4636], ["S", "2i", 0.1131, 0.4489, 0.7448], ["S", "2i", 0.3915, 0.0335, 0.2641]], "relaxed_in": "r²SCAN", "starting_structure": "a calculated one from the Alexandria database"}, "ground_state": {"method": "r²SCAN", "program": "dft", "energy_above_hull_meV_per_atom": 21, "magnetic_order": "antiferromagnetic"}, "notes_on_the_results": {"notes": ["Every transition is moved up by 0.68 eV, which makes the least direct gap 1.21 eV, as in HSE06. The band gap in HSE06 is 0.77 eV, and without phonons nothing is absorbed between the two.", "The transition across r²SCAN's least direct gap is weak: its Kane energy 2|p|²/m is 0.16 eV, as a mean over polarisations. The first transition at that point whose mean Kane energy is 1 eV or more lies 1.89 eV higher.", "Some polarisation reaches 1 per μm at 1.21 eV, and at 1.33 eV all of them do, a spread of 0.12 eV. The first polarisation lies at 26° from c and the last at 38° from a, 84° apart.", "Up to 8 eV, the mean ε₂, smoothed by 0.1 eV, has peaks of 13 at 1.7 eV and 11 at 3.4 eV.", "Light of 589 nm lies above the direct gap, so the index there is the real part of a complex one, which we haven't tested and which can change fast with the wavelength. The mean index rises by 0.0320 from 656 to 486 nm, for an Abbe number of 58.0, which doesn't count, since the crystal absorbs at or near those wavelengths.", "Sunlight (AM1.5G) offers 56.1 mA/cm² above the band gap of 0.77 eV, of which a film 500 nm thick on a mirror, with no reflection at its front, absorbs 39.1 by direct transitions. With only the radiative loss of a perfect absorber with that gap, a film's efficiency would be 17.4%. With so indirect a gap a real film also absorbs with a phonon's help, as silicon does, and could be far more efficient. That is as uncertain as the absorption near the edge.", "The shift exceeds the gap that it corrects, so the strength of the absorption near the edge is uncertain. Where that absorption is strong, the index is uncertain too, even at long wavelengths. In a magnet one shift for all transitions is crude, and those within an ion's own shell, which colour many such crystals, are missing.", "The remaining notes are on the crystal's structure and ground state.", "The crystal's relaxation began in space group C2/m with 7 atoms in the primitive cell, and didn't keep that symmetry.", "Against the structure on which the magnetic orders were first compared, the lowest one's relaxation strains the crystal by up to 8.9% and shifts atoms by up to 0.16 Å.", "Calculated moments can open a gap as narrow as this crystal's in one that is really a metal, as r²SCAN's do in TaSe₂, though a real gap may also be wider."]}, "run_times": {"this_property": ["HSE06 single point with band energies, 2 runs (14 atoms, 36 k-points, bands at 9 k-points, spin-polarised): 33 to 56 s each on 16 vCPUs (AMD EPYC).", "PBEsol+U single point, 2 runs (14 atoms, 12 k-points, spin-polarised): 7 to 8 s each on 4 vCPUs (AMD EPYC).", "PBEsol+U search for the lowest filling of the orbitals (14 atoms, 12 k-points, spin-polarised, light settings): 6 s on 4 vCPUs (AMD EPYC).", "r²SCAN single point with independent-particle optics (14 atoms, 384 k-points, 192-point k-mesh for the optics, 150 bands, k·p interpolation between the k-points, spin-polarised): 90 s on 16 vCPUs (AMD EPYC).", "r²SCAN single point with independent-particle optics (14 atoms, 384 k-points, 1 k-point for the optics, 50 empty bands, spin-polarised): 79 s on 16 vCPUs (AMD EPYC).", "Together these used 70 vCPU-minutes."]}}